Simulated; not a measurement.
{"formula": "ZnPtF6", "space_group": "R-3", "property": "Raman spectrum", "method": {"name": "harmonic modes at Γ, from force constants, Born charges and Raman tensors by perturbation theory in r²SCAN, with Placzek's formula for a powder's areas at 532 nm and 300 K, off resonance", "program": "The DFT code, with our own scripts for the modes, their symmetries and their areas", "known_error": "In our tests on 40 insulators, half of 110 measured Raman lines were met within 1.4%, and nine in ten within 7%; the line of largest area was the one that is measured strongest in 8 of 10 crystals (whose spectra we took from memory), and no efficiency was set against a measured one."}, "notes": ["Strongest means of largest area. Widths aren't calculated, and a narrow line may stand taller.", "Only a few kinds of bond are examined in naming a mode's motion, so it may also stretch others.", "The values leave out spin–orbit coupling.", "The remaining notes are on the crystal's structure and ground state.", "In our tests on compounds of Rh, Ir, Pd, Pt or Au with oxygen or a halogen, the gap in r²SCAN was typically 30 to 50% narrower than HSE06's, which may itself be too wide.", "With spin–orbit coupling a gap in r²SCAN is usually too narrow, so it needn't be nearer the real one than the gap without."], "caution": "Some of these results are doubtful; see the notes after them.", "values": {"lines_allowed_by_symmetry": 6, "strongest_line_cm-1": 618, "strongest_line_percent_of_area": 50, "strongest_line_efficiency_1e-9_per_cm_per_sr": 630, "total_efficiency_1e-9_per_cm_per_sr": 1200, "lines": [{"frequency_cm-1": 143, "symmetry": "Eg", "area_percent_of_strongest": 1, "kinetic_energy_and_motion": "F 100%"}, {"frequency_cm-1": 227, "symmetry": "Ag", "area_percent_of_strongest": 6, "kinetic_energy_and_motion": "F 100%"}, {"frequency_cm-1": 246, "symmetry": "Ag", "area_percent_of_strongest": 4, "kinetic_energy_and_motion": "F 100%"}, {"frequency_cm-1": 257, "symmetry": "Eg", "area_percent_of_strongest": 33, "kinetic_energy_and_motion": "F 100%"}, {"frequency_cm-1": 574, "symmetry": "Eg", "area_percent_of_strongest": 55, "kinetic_energy_and_motion": "F 100%; stretches Pt–F"}, {"frequency_cm-1": 618, "symmetry": "Ag", "area_percent_of_strongest": 100, "kinetic_energy_and_motion": "F 100%; stretches Pt–F"}], "optical_modes_by_where_symmetry_allows_them": {"Raman": "3Ag + 3Eg", "infrared": "4Au + 4Eu"}, "mean_electronic_permittivity": 3.02}, "structure": {"cell": {"a": 4.97, "c": 13.79}, "sites": [["Zn", "3a", 0, 0, 0], ["Pt", "3b", 0, 0, 0.5], ["F", "18f", 0.0084, 0.3555, 0.2489]], "relaxed_in": "r²SCAN", "starting_structure": "a measured one from the Crystallography Open Database"}, "ground_state": {"method": "r²SCAN", "program": "dft", "energy_above_hull_meV_per_atom": 0, "magnetic_order": "none"}, "notes_on_the_results": {"notes": ["In the vibration at 618 cm⁻¹, with the largest move of an atom taken as 0.1 Å, the first-order changes of length include +0.10 Å for Pt–F (1.95 Å long) and −0.08 Å for Zn–F (2.02 Å long).", "With a least direct gap of only 2.71 eV in r²SCAN, the Raman strengths are rough, and in our test a gap of 1.2 eV gave ZnO the wrong strongest line. They grow fast as a gap narrows, so any error in the gap shows in them, and a laser of 2.33 eV that is near the real gap, or above it, gives other strengths, by resonance.", "A separate calculation of its harmonic spectrum, by frozen waves, found no imaginary mode at its own wavevectors."]}, "run_times": {"this_property": ["r²SCAN DFPT Γ-point phonons, permittivity and Born charges with their ground state (8 atoms, 196 k-points, further k-points of its own for the field's response): 17 s on 16 vCPUs (AMD EPYC).", "r²SCAN DFPT Raman tensors and χ⁽²⁾ with their ground state (8 atoms, 5×5×5 k-mesh, further k-points of its own for the field's response): 29 s on 16 vCPUs (Intel Xeon).", "Together these used 12 vCPU-minutes."]}}